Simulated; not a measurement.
{"formula": "Sc6Pd5Sn", "space_group": "Cmmm", "property": "plasma frequency and Fermi velocity", "method": {"name": "r²SCAN", "program": "The DFT code and BoltzTraP2 26.3.1", "known_error": "In our tests on 28 metals, its plasma frequencies missed the measured ones by 13% in the median and were mostly too high, most of all in the magnets Fe and FeSn, at 1.7 and 2.6 times the measured."}, "notes": ["BoltzTraP2 interpolated the bands from 2760 irreducible k-points. The sums over the Fermi surface are at 300 K, without spin–orbit coupling. The plasma frequency is Drude's, unscreened. All electrons are taken to have one mean free path λ, which isn't calculated. Correlations that make electrons heavier are left out."], "values": {"plasma_frequency_eV": 4.15, "rms_fermi_velocity_1e5_m_per_s": 4.42, "resistivity_times_mean_free_path_1e-16_ohm_m2": 13.6, "lowest_plasma_frequency_eV": 3.9, "highest_plasma_frequency_eV": 4.52, "resistivity_times_mean_free_path_along_best_axis_1e-16_ohm_m2": 12.2, "resistivity_times_mean_free_path_along_worst_axis_1e-16_ohm_m2": 15.1}, "structure": {"cell": {"a": 4.726, "b": 14.188, "c": 6.675}, "sites": [["Sc", "4k", 0, 0, 0.2347], ["Sc", "8n", 0, 0.3272, 0.2456], ["Pd", "2b", 0.5, 0, 0], ["Pd", "4i", 0, 0.166, 0], ["Pd", "4j", 0, 0.1577, 0.5], ["Sn", "2c", 0.5, 0, 0.5]], "relaxed_in": "r²SCAN", "starting_structure": "a calculated one from the Alexandria database"}, "ground_state": {"method": "r²SCAN", "program": "dft", "energy_above_hull_meV_per_atom": 35, "magnetic_order": "none"}, "notes_on_the_results": {"notes": ["The plasma frequency is 4.52 eV along c, 3.99 along a and 3.90 along b, with a root mean square of 4.15. On their own k-mesh, these sums have 0.63 states per eV and atom at the Fermi level.", "The resistivity times λ is 12.2 × 10⁻¹⁶ Ω m² along c, 14.0 along a and 15.1 along b, with a harmonic mean of 13.6."]}, "run_times": {"this_property": ["r²SCAN single point with band energies, 12 runs (12 atoms, 192 k-points): from 11 s (bands at 70 k-points) to 39 s (bands at 920 k-points) on 16 vCPUs (AMD EPYC), summing to 4.8 min.", "BoltzTraP2, band interpolation and Boltzmann transport, 5 runs (12 atoms, 8 bands): from 4 s (70 irreducible k-points) to 46 s (2,760 irreducible k-points) on 4 vCPUs (AMD EPYC), summing to 73 s.", "Together these used 81 vCPU-minutes."]}}